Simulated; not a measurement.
{"formula": "Bi3InTa4O16", "space_group": "P1", "property": "Bader charges", "method": {"name": "r²SCAN, with Bader's analysis of the density", "program": "our DFT code", "known_error": "In our tests on over 100 crystals, our DFT code's and VASP's mean charges of an element differed by 0.01 e in the median, and by about 0.3 e at most, in perchlorates, where our DFT code's match a calculation with all the electrons."}, "notes": ["A Bader charge is not an oxidation state: in a salt it's usually smaller, and in an alloy it also counts how the atoms share the space.", "Our own script averages the atoms' charges, and gives any maximum of the density on a bond between two like atoms of a non-metal or metalloid to those atoms.", "The values leave out spin–orbit coupling.", "The remaining notes are on the crystal's structure and ground state.", "With spin–orbit coupling a gap in r²SCAN is usually too narrow, so it needn't be nearer the real one than the gap without."], "values": {"mean_charges_e": {"Bi": 2.05, "In": 2.02, "Ta": 3.03, "O": -1.27}, "mean_basin_volumes_Å3": {"Bi": 17.4, "In": 12.4, "Ta": 9.2, "O": 13.4}}, "structure": {"cell": {"a": 5.472, "b": 7.705, "c": 7.649, "alpha": 101.53, "beta": 92.48, "gamma": 90.76}, "sites": [["Bi", "1a", 0, 0, 0], ["Bi", "1a", 0.0399, 0.4874, 0.9434], ["Bi", "1a", 0.5339, 0.7375, 0.7045], ["In", "1a", 0.5663, 0.2466, 0.6493], ["Ta", "1a", 0.0381, 0.938, 0.5003], ["Ta", "1a", 0.0585, 0.4324, 0.4807], ["Ta", "1a", 0.503, 0.8035, 0.1697], ["Ta", "1a", 0.5316, 0.303, 0.1474], ["O", "1a", 0.1329, 0.675, 0.5012], ["O", "1a", 0.192, 0.8975, 0.2681], ["O", "1a", 0.2404, 0.2465, 0.995], ["O", "1a", 0.2803, 0.8009, 0.9305], ["O", "1a", 0.2771, 0.4327, 0.7117], ["O", "1a", 0.347, 0.0137, 0.6253], ["O", "1a", 0.3628, 0.3231, 0.3829], ["O", "1a", 0.4224, 0.558, 0.1527], ["O", "1a", 0.5867, 0.0624, 0.1553], ["O", "1a", 0.7207, 0.8275, 0.3706], ["O", "1a", 0.7168, 0.2862, 0.9218], ["O", "1a", 0.7372, 0.7479, 0.9792], ["O", "1a", 0.8029, 0.4847, 0.6606], ["O", "1a", 0.8545, 0.4011, 0.2671], ["O", "1a", 0.8653, 0.928, 0.7198], ["O", "1a", 0.9151, 0.1717, 0.5035]], "relaxed_in": "r²SCAN", "starting_structure": "a calculated one from the Materials Project"}, "ground_state": {"method": "r²SCAN", "program": "our DFT code", "energy_above_hull_meV_per_atom": 29, "magnetic_order": "none"}, "notes_on_the_results": {"notes": ["The remaining notes are on the crystal's structure and ground state.", "Without spin–orbit coupling, a wide gap in r²SCAN of an oxide of Bi is typically within about 10% of the measured edge of absorption."]}, "run_times": {"this_property": ["Our DFT code, r²SCAN single point with Bader charges (24 atoms, 128 k-points): 38 s on 16 vCPUs (AMD EPYC)."]}}